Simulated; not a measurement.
{"formula": "C6H18MnN4Se3Sn", "space_group": "P-1", "property": "refractive index and optical absorption", "method": {"name": "r²SCAN+rVV10 by independent particles, moved to HSE06's gap, without excitons, local fields, phonons or spin–orbit coupling", "program": "dft", "known_error": "We have no test on magnets, and in our tests on 54 other crystals with direct gaps over 1.2 eV, it missed the refractive index measured below the gap by 3% on average."}, "notes": ["In a magnet one shift for all transitions is crude, and those within an ion's own shell, which colour many such crystals, are missing. Local fields would lower the index and the absorption most for light polarised perpendicular to its chains.", "The onsets share the error of HSE06's gap. In our tests on eight chalcogenides of divalent manganese, HSE06 missed the measured gap by 0.3 eV on average, and was about 1 eV too narrow in the one oxide.", "The remaining notes are on the crystal's structure and ground state.", "Without a U, the gap in r²SCAN+rVV10 of a compound with moments on an open d shell can be several times too narrow.", "r²SCAN+rVV10 can choose the wrong magnetic order, or give one to a crystal that really has none."], "values": {"refractive_index_at_long_wavelengths": 1.98, "electronic_permittivity": 3.91, "refractive_index_at_589_nm": 2.07, "refractive_index_at_589_nm_by_polarisation": {"at 42° from a": 2.0, "at 34° from c": 2.09, "at 52° from a": 2.12}, "birefringence_at_long_wavelengths": 0.095, "birefringence_at_589_nm": 0.127, "abbe_number": null, "onset_of_direct_absorption_at_1_per_μm_eV": 2.6, "onset_above_band_gap_eV": 0.09, "onset_of_direct_absorption_at_10_per_μm_eV": 3.69, "direct_absorption_at_589_nm_per_μm": 0, "efficiency_of_an_ideal_solar_cell_0.5_μm_thick_by_direct_absorption_percent": 9.8}, "structure": {"cell": {"a": 7.692, "b": 8.119, "c": 12.379, "alpha": 96.93, "beta": 105.54, "gamma": 107.49}, "sites": [["N", "2i", 0.0369, 0.1814, 0.2324], ["N", "2i", 0.2268, 0.8294, 0.643], ["N", "2i", 0.3333, 0.642, 0.8125], ["N", "2i", 0.3437, 0.1568, 0.795], ["H", "2i", 0.0206, 0.2481, 0.5054], ["H", "2i", 0.0249, 0.9518, 0.5899], ["H", "2i", 0.0665, 0.0666, 0.2277], ["H", "2i", 0.108, 0.2539, 0.1854], ["H", "2i", 0.1116, 0.4125, 0.3546], ["H", "2i", 0.1196, 0.554, 0.5923], ["H", "2i", 0.2107, 0.5339, 0.7957], ["H", "2i", 0.2531, 0.2815, 0.3984], ["H", "2i", 0.2302, 0.1989, 0.7941], ["H", "2i", 0.2557, 0.1908, 0.6264], ["H", "2i", 0.3013, 0.6569, 0.5349], ["H", "2i", 0.3519, 0.9724, 0.5333], ["H", "2i", 0.418, 0.5064, 0.6876], ["H", "2i", 0.4316, 0.6296, 0.8818], ["H", "2i", 0.4606, 0.2462, 0.8577], ["H", "2i", 0.4572, 0.2632, 0.2644], ["H", "2i", 0.5075, 0.2575, 0.6877], ["H", "2i", 0.5133, 0.9691, 0.6645], ["Mn", "2i", 0.2844, 0.896, 0.8439], ["Sn", "2i", 0.0999, 0.7088, 0.0974], ["C", "2i", 0.0283, 0.8177, 0.5859], ["C", "2i", 0.1068, 0.2762, 0.3532], ["C", "2i", 0.2569, 0.6619, 0.6122], ["C", "2i", 0.3712, 0.1567, 0.6809], ["C", "2i", 0.3723, 0.9789, 0.6254], ["C", "2i", 0.4013, 0.6335, 0.7121], ["Se", "2i", 0.0814, 0.7542, 0.2939], ["Se", "2i", 0.2349, 0.4567, 0.0574], ["Se", "2i", 0.2905, 0.9867, 0.0537]], "relaxed_in": "r²SCAN+rVV10", "starting_structure": "a measured one from the Crystallography Open Database"}, "ground_state": {"method": "r²SCAN+rVV10", "program": "dft", "energy_above_hull_meV_per_atom": 74, "magnetic_order": "antiferromagnetic"}, "notes_on_the_results": {"notes": ["Every transition is moved up by 0.99 eV, which makes the least direct gap 2.52 eV, as in HSE06. That is also its band gap, to within 0.02 eV.", "The transition across r²SCAN+rVV10's least direct gap, at Γ, is forbidden or nearly so: its Kane energy 2|p|²/m is under 0.01 eV. The first transition at that point whose mean Kane energy is 1 eV or more lies 1.45 eV higher.", "Some polarisation reaches 1 per μm at 2.54 eV, and at 2.84 eV all of them do, a spread of 0.30 eV. The first polarisation lies at 38° from c and the last at 14° from b, 80° apart.", "Up to 10 eV, the mean ε₂, smoothed by 0.1 eV, has peaks of 0.72 at 3.0 eV, 1.9 at 4.0 eV, 4.8 at 6.6 eV and 4.0 at 7.7 eV.", "The mean index rises by 0.1289 from 656 to 486 nm, for an Abbe number of 8.3, which doesn't count, since the crystal absorbs at or near those wavelengths.", "Sunlight (AM1.5G) offers 6.1 mA/cm² above the band gap of 2.51 eV, of which a film 500 nm thick on a mirror, with no reflection at its front, absorbs 4.9. With only the radiative loss of a perfect absorber with that gap, a film's efficiency would be 9.8%."]}, "run_times": {"this_property": ["HSE06 single point with band energies (66 atoms, 18 k-points, bands at 6 k-points, spin-polarised): 2.3 min on 32 vCPUs (AMD EPYC).", "r²SCAN+rVV10 single point with independent-particle optics (66 atoms, 75 k-points, 313 bands, k·p interpolation between the k-points, spin-polarised): 11 min on 16 vCPUs (AMD EPYC).", "r²SCAN+rVV10 single point with independent-particle optics (66 atoms, 75 k-points, 1 k-point for the optics, 97 empty bands, spin-polarised): 6.7 min on 16 vCPUs (AMD EPYC).", "Together these used 6.0 vCPU-hours."]}}